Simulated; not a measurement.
{"formula": "CaCrCuAs2", "space_group": "I-4m2", "property": "relaxed structure and formation energy", "method": {"name": "r²SCAN", "program": "dft", "known_error": "On magnetic metals in our tests, it missed measured formation enthalpies by 0.08 eV per atom and volumes by 2% on average. Its competing phases and elements may have used any of our builds. Put on one zero, their energies agreed within 0.13 meV per atom in nine of ten, but about one magnetic run in fifty ended in another state."}, "notes": ["A learned potential took the relaxation's first steps, and DFT finished it. No distortion of lower symmetry was looked for, except any that an order of spins or orbitals brings, so the crystal may be unstable against one.", "The hull is built from a list of measured and predicted phases of these elements, in the same method. Most of those were relaxed by a learned potential and then loosely by DFT, which in a few left the potential's cell as it was.", "In our tests the cohesive energies of 22 transition metals missed by 0.4 eV per atom on average, and a compound carries its elements' errors in proportion.", "The states at the Fermi level are averaged over about 0.1 eV.", "Our list of phases has no other structure of this formula, so none was compared.", "r²SCAN puts the magnetic metals Cr, Fe and Co too low in energy beside many of their compounds, so one that has been made can seem unstable, most of all where that element is among its competing phases. In our tests, the formation energies of CoSb, Co₂P, Zr₂Co, HfCo₂, FeGe, FeSi and Cr₃Si lay about 0.1 to 0.2 eV per atom above measured ones, but those of Pt's alloys with Cr or Fe (CrPt₃, FePt, FePt₃ and Fe₃Pt) lay about as far below.", "r²SCAN can give a metal moments that are too large, or that the real one lacks, and can choose the wrong order."], "caution": "Some of these results are doubtful; see the notes after them.", "structure": {"cell": {"a": 3.986, "c": 12.037}, "sites": [["Ca", "2a", 0, 0, 0], ["Cr", "2c", 0, 0.5, 0.25], ["Cu", "2d", 0, 0.5, 0.75], ["As", "4e", 0, 0, 0.3694]], "relaxed_in": "r²SCAN", "before_relaxation": {"source": "a guess, made by putting other elements into a known structure and scaling its cell", "space_group": "I-4m2", "cell": {"a": 3.904, "c": 11.904}, "sites": [["Ca", "2a", 0, 0, 0], ["Cr", "2c", 0, 0.5, 0.25], ["Cu", "2d", 0, 0.5, 0.75], ["As", "4e", 0, 0, 0.3578]]}}, "values": {"formation_energy_eV_per_atom": -0.605, "energy_above_hull_meV_per_atom": 124, "cohesive_energy_eV_per_atom": 3.65, "band_gap_eV": 0.0, "states_at_fermi_level_per_eV_per_atom": 0.41, "unenhanced_sommerfeld_coefficient_mJ_per_K2_per_mol_of_atoms": 0.98, "density_g_per_cm3": 5.31, "volume_Å3_per_atom": 19.12, "magnetic_order": "ferromagnetic", "kind_of_order_is_decided_in_this_method": false, "net_moment_μB_per_formula_unit": 3.0, "dimensions_of_bonding": 3, "is_polar": false, "nearest_neighbours_Å": {"Cr–As": 2.46, "Cu–As": 2.46, "Ca–As": 3.23}, "neighbours": {"Ca": "8 As at 3.23 Å [distorted CaAs₈ cube]", "Cr": "4 As at 2.46 Å and 4 Cu at 2.82 Å [CrAs₄ tetrahedron]", "Cu": "4 As at 2.46 Å and 4 Cr at 2.82 Å [CuAs₄ tetrahedron]", "As": "2 Cr at 2.46 Å, 2 Cu at 2.46 Å and 4 Ca at 3.23 Å"}, "shortest_distances_of_other_pairs_Å": {"Ca–Cr": 3.61, "Ca–Cu": 3.61, "Ca–Ca": 3.99, "Cr–Cr": 3.99, "Cu–Cu": 3.99}, "lowest_mixture_of_other_formulas": [{"formula": "CaCuAs", "space_group": "P6_3/mmc", "share_of_atoms": 0.6, "formation_energy_eV_per_atom": -0.946, "structure_is_from": "the Materials Project"}, {"formula": "CrAs", "space_group": "P6_3/mmc", "share_of_atoms": 0.4, "formation_energy_eV_per_atom": -0.404, "structure_is_from": "the Materials Project"}], "energy_above_that_mixture_meV_per_atom": 124}, "notes_on_the_results": {"notes": ["Through its 8 As, Ca shares faces with 4 Ca, edges with 4 Ca, 4 Cr and 4 Cu, and corners with 8 Cr and 8 Cu. Through its 4 As, Cr shares edges with 4 Ca and 4 Cu, and corners with 8 Ca and 4 Cr (Cr–As–Cr 108°). Through its 4 As, Cu shares edges with 4 Ca and 4 Cr, and corners with 8 Ca and 4 Cu (Cu–As–Cu 108°).", "The formation energy is relative to fcc Ca, antiferromagnetic bcc Cr, fcc Cu and black As (not its usual form).", "The magnetic order is undecided, since the lowest states are too close to rank with confidence."]}, "run_times": {"relaxation_and_ground_state": ["The learned potential PET-OMat, first guess at the structure, which DFT may not use (5 atoms): 9 s on 4 vCPUs (AMD EPYC).", "r²SCAN single point, 8 runs (spin-polarised): from 8 s (5 atoms, 100 k-points) to 30 s (5 atoms, 972 k-points) on 4 vCPUs (AMD EPYC), summing to 2.5 min.", "r²SCAN single point, 4 runs (spin-polarised): from 10 s (10 atoms, 288 k-points, light settings) to 35 s (20 atoms, 256 k-points) on 16 vCPUs (AMD EPYC), summing to 74 s.", "r²SCAN relaxation (5 atoms, 400 k-points, spin-polarised, 5 steps): 26 s on 4 vCPUs (AMD EPYC).", "r²SCAN relaxation, 2 runs (spin-polarised): 14 s (10 atoms, 196 k-points, 5 steps) and 27 s (20 atoms, 98 k-points, 4 steps) on 16 vCPUs (AMD EPYC).", "r²SCAN single point with band energies (5 atoms, 1,024 k-points, bands at 210 k-points, spin-polarised): 13 s on 16 vCPUs (AMD EPYC).", "r²SCAN single point with band energies, 2 runs (5 atoms, 1,024 k-points, spin-polarised): 26 s (bands at 21 k-points) and 34 s (bands at 22 k-points) on 4 vCPUs (AMD EPYC).", "Together these used 50 vCPU-minutes."]}}